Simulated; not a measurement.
{"material": "ZrO2 with Zn on 9.38% of the cation sites and compensating vacancies on 4.69% of the O sites, stress-free", "series": ["ZrO2 with 3 X on cation sites and 3 anion vacancies, in a cell of 32 formula units, stress-free: the element X changes", "Fluorite oxides with 3 Zn on cation sites and 3 anion vacancies, in a cell of 32 formula units, stress-free: the host changes", "ZrO2 with n Zn on cation sites and n anion vacancies, in a cell of 32 formula units, stress-free: the number n changes"], "method": "Plane-wave PAW DFT in our DFT code, with static nuclei, in a neutral periodic cell of 32 formula units, Zr29Zn3O61. Structures were searched with the learned potential PET-MAD, which also proposed the steps, and relaxed on r²SCAN+rVV10's forces at the k-point (¼, ¼, ¼). Values in r²SCAN, PBEsol and LDA are each relaxed again in that functional, on its own lattice, and HSE06's are single points on the r²SCAN+rVV10 structures. Energies, gaps and charges are taken on four k-points that include Γ, after a search for lower electronic states, which also tries spin in the main method, and in the others if the gap is narrow. A gap is between the last filled and the first empty level there, a defect's included. The smooth cutoff is centred at 570 eV, or 510 eV in HSE06. The cell's edges are free and its angles held. The polar phase's long axis is a, its polar and spacer layers alternate along b, and its polar axis is c. Space groups are those of the pure oxides. The starting state was tested for a plateau by relaxing its atoms further, towards 0.001 eV/Å, and then its cell if they moved, and any fall of over 0.5 meV per formula unit was kept. The reversed states and any minimum on a route weren't tested so. The cations are in one fixed quasi-random arrangement. Coordinations are Hoppe's effective ones, with their weighted bond lengths. The dopants' and vacancies' sites aren't searched again in the reversed state, so it can differ in energy. Uniform reversal is a climbing elastic band on which the rows of anions along c are held in step, as is the ions' net shift along a and b. The atoms are otherwise free. A barrier is its top over the starting state. That top wasn't tested for a second unstable direction, so a lower way may lie beside it. The polarisation is half the charge that a reversal moves along c, by Berry phases. Those phases, and the images' and the reversed state's energies, are at (¼, ¼, ¼). The steepest slope is the field along c at which the band's own path would run downhill throughout. Nothing is relaxed in a field, so it only estimates the intrinsic coercive field. Real films switch by nuclei and moving walls, at lower fields. The free path holds no atoms, and its barrier depends on the cell's size. It was searched with PET-MAD, on which its way between the saddles rests. The other methods have only the saddle that is highest in the main one.", "known_errors": ["The checks against measurements give mean differences, for r²SCAN+rVV10 unless another method is named. Our marks were set beforehand. A value's is in brackets, and changes between compositions or stresses have to be within 50% of their size, with 80% going the right way.", "The polarisation by the tetragonal route, against spontaneous ones inferred from Y-doped HfO2 films: 12% off on 3 values (mark 20%). This met our marks.", "That polarisation, against √3 times the remanent one of (111) HfO2 films with Ce, Y or Zr: 2.1 times as large on 5 values (mark 20%); the changes are 46% off; 2 of 2 go the right way. This missed our marks. A remanent value counts only the part of a film that is polar and switches.", "The steepest slope of a uniform reversal's energy against its polarisation, on the route where it's least, against the coercive fields along c of (111) HfO2 films with Ce, Y or Zr: 7.7 times as large on 5 values (mark 50%). This missed our marks. Films switch by nuclei and moving walls.", "Barriers have no measured values. Other dopants weren't checked, nor the effects of vacancies or strain.", "VASP's r²SCAN+rVV10 differs by 4% on 22 barriers (of 74 meV per formula unit on average).", "In undoped crystals, on 24 barriers (of 106 meV per formula unit on average), the differences from the RPA are 5% for r²SCAN+rVV10, 7% for r²SCAN, 5% for PBEsol, 9% for LDA and 12% for HSE06.", "The free path is searched twice, the second time harder, and the lower sound one is kept. ", "Our DFT code warns that the Berry phases' mesh is coarse, but 2×2×4 k-points changed 15 polarisations by 0.3% at most.", "Another quasi-random arrangement of the dopants changed 48 uniform barriers by 11% on average, and 37 meV per formula unit at most."], "doubts": ["Some of these results are doubtful; see the notes after them."], "starting_state": {"r²SCAN+rVV10": {"a_b_c_A": [5.243, 5.049, 5.109], "volume_per_cation_site_A3": 33.81, "by_element": {"Zn": {"coordination": 4.9, "bond_A": 2.064, "bader_charge_e": 1.37}, "Zr": {"coordination": 6.4, "bond_A": 2.133, "bader_charge_e": 2.68}, "O": {"coordination": 3.4, "bond_A": 2.13, "bader_charge_e": -1.34}}, "mean_anion_shifts_from_fluorite_A": {"tetragonal_along_a": 0.338, "polar_along_c": 0.25, "antipolar_along_c": 0.275}}, "gap_eV": {"r²SCAN+rVV10": 3.92, "HSE06": 5.1}}, "uniform_reversal": {"by the tetragonal structure": {"motion": "The threefold oxygens go back through their fluorite sites, and the same layers end polar.", "no_band_to_a_reversed_state": "In r²SCAN+rVV10 the reversed state relaxed to a structure nearer to the tetragonal phase. It ended 0.45 Å rms from the pure tetragonal phase, with 10 atoms over 0.7 Å from its sites, and 26% of the way to the polar phase.", "barrier_to_the_tetragonal_phase_meV_per_formula_unit": {"r²SCAN+rVV10": 36.9, "HSE06": 36.7}, "r²SCAN+rVV10": {"tetragonal_minimum": "yes", "anions'_mean_travel_against_the_cations_A": 0.235, "effective_charge_of_an_anion_over_that_travel_e": -1.96, "images": {"charge_switched_uC_per_cm2": [0.0, 6.1, 13.1, 20.4, 26.9, 34.3, 41.6], "energy_meV_per_formula_unit": [0.0, 8.4, 27.0, 37.0, 32.8, 20.5, 12.7], "largest_force_left_eV_per_A": 0.03}}, "top": {"r²SCAN+rVV10": {"a_b_c_A": [5.224, 5.076, 5.099], "volume_per_cation_site_A3": 33.8, "by_element": {"Zn": {"coordination": 4.3, "bond_A": 2.025, "bader_charge_e": 1.38}, "Zr": {"coordination": 6.3, "bond_A": 2.131, "bader_charge_e": 2.68}, "O": {"coordination": 3.2, "bond_A": 2.126, "bader_charge_e": -1.34}}, "mean_anion_shifts_from_fluorite_A": {"tetragonal_along_a": 0.293, "polar_along_c": 0.129, "antipolar_along_c": 0.13}}, "gap_eV": {"r²SCAN+rVV10": 3.65, "HSE06": 4.78}}}, "with the layers changing roles": {"motion": "The spacer layers turn polar as the polar ones turn into spacers. Halfway is the Pbcn structure, or the tetragonal one where the antipolar shift vanishes.", "no_band_to_a_reversed_state": "In r²SCAN+rVV10 the reversed state relaxed to a structure nearer to the tetragonal phase. It ended 0.29 Å rms from the pure tetragonal phase, with 3 atoms over 0.7 Å from its sites, and 14% of the way to the antipolar phase."}, "across the cation planes": {"motion": "The threefold oxygens go on through a plane of cations, by the Pbcm structure. That moves charge the opposite way to the other two routes.", "barrier_meV_per_formula_unit": {"r²SCAN+rVV10": 134.4, "r²SCAN": 140.5, "PBEsol": 133.6, "HSE06": 152.3}, "polarisation_uC_per_cm2": {"r²SCAN+rVV10": 69.2, "r²SCAN": 69.3, "PBEsol": 69.1}, "steepest_slope_as_a_field_there_and_back_MV_per_cm": {"r²SCAN+rVV10": [14.5, 10.7], "r²SCAN": [14.8, 11.5], "PBEsol": [14.4, 11.4]}, "reversed_state's_energy_meV_per_formula_unit": {"r²SCAN+rVV10": 47.7, "r²SCAN": 46.0, "PBEsol": 45.1}, "r²SCAN+rVV10": {"anions'_mean_travel_against_the_cations_A": 0.769, "effective_charge_of_an_anion_over_that_travel_e": -1.99, "images": {"charge_switched_uC_per_cm2": [0.0, 6.8, 16.3, 26.8, 38.0, 51.0, 64.2, 76.7, 93.7, 110.0, 122.5, 131.3, 138.3], "energy_meV_per_formula_unit": [0.0, 9.2, 33.1, 63.8, 85.0, 104.5, 125.5, 134.5, 119.7, 85.3, 62.2, 50.7, 47.7], "largest_force_left_eV_per_A": 0.07}}, "top": {"r²SCAN+rVV10": {"a_b_c_A": [5.249, 4.988, 5.103], "volume_per_cation_site_A3": 33.4, "by_element": {"Zn": {"coordination": 4.5, "bond_A": 2.043, "bader_charge_e": 1.36}, "Zr": {"coordination": 6.1, "bond_A": 2.122, "bader_charge_e": 2.67}, "O": {"coordination": 3.1, "bond_A": 2.109, "bader_charge_e": -1.33}}, "mean_anion_shifts_from_fluorite_A": {"tetragonal_along_a": 0.315, "polar_along_c": 0.683, "antipolar_along_c": 0.667}}, "gap_eV": {"r²SCAN+rVV10": 3.49, "HSE06": 4.68}}}}, "lowest_free_path_found": {"search": "PET-MAD relaxed 2 paths, towards 1 reversed state. The one that was kept, by its r²SCAN+rVV10 top, began as the route across the cation planes, taken by single rows of oxygen. It has 11 high summits in PET-MAD, of which r²SCAN+rVV10 refined 1.", "barrier_meV_per_formula_unit": {"r²SCAN+rVV10": 49.6, "r²SCAN": 47.8, "PBEsol": 47.2, "HSE06": 46.9}, "r²SCAN+rVV10": {"barrier_eV_per_cell": 1.59, "barrier_over_the_lowest_uniform_one": 0.37, "rows_of_oxygen_at_the_top": {"under a fifth of the way": 0, "on their way": 0, "over four fifths of the way": 8}}, "top": {"r²SCAN+rVV10": {"a_b_c_A": [5.26, 5.063, 5.099], "volume_per_cation_site_A3": 33.95, "by_element": {"Zn": {"coordination": 5.1, "bond_A": 2.094, "bader_charge_e": 1.38}, "Zr": {"coordination": 6.4, "bond_A": 2.129, "bader_charge_e": 2.67}, "O": {"coordination": 3.3, "bond_A": 2.127, "bader_charge_e": -1.34}}, "mean_anion_shifts_from_fluorite_A": {"tetragonal_along_a": 0.196, "polar_along_c": 0.988, "antipolar_along_c": 0.978}}, "gap_eV": {"r²SCAN+rVV10": 3.73, "HSE06": 4.87}}}, "changes": {"from": "ZrO2, stress-free", "the barrier to uniform reversal across the cation planes, in meV per formula unit": {"r²SCAN+rVV10": 5.3, "r²SCAN": -1.9, "PBEsol": -1.2, "HSE06": -11.5, "methods_agree_on_the_sign": "no among these, but there is no value in LDA"}, "the barrier on the lowest free path found, in meV per formula unit": {"r²SCAN+rVV10": 7.4, "r²SCAN": 7.0, "PBEsol": 5.6, "HSE06": 6.0, "methods_agree_on_the_sign": "yes among these, but there is no value in LDA", "note": "The two paths lead to different reversed states, by different routes, which the methods can rank differently."}, "the polarisation that reverses across the cation planes, in μC/cm²": {"r²SCAN+rVV10": 2.7, "r²SCAN": 1.5, "PBEsol": 2.9, "methods_agree_on_the_sign": "yes among these, but there is no value in LDA"}}, "r²SCAN+rVV10_structure_at_the_top_across_the_cation_planes": {"cell_A": [[10.497, 0.0, 0.0], [0.0, 9.976, 0.0], [0.0, 0.0, 10.205]], "fractional_positions": {"Zn": "0.9958 0.0150 0.9726; 0.2363 0.5260 0.2187; 0.5199 0.4928 0.4288", "Zr": "0.0175 0.0057 0.4726; 0.9945 0.2298 0.2182; 0.9810 0.2361 0.7269; 0.0191 0.5058 0.9599; 0.0098 0.5191 0.4751; 0.9868 0.7397 0.2075; 0.9828 0.7462 0.7226; 0.2341 0.0089 0.2429; 0.2405 0.0291 0.7371; 0.2502 0.2430 0.9874; 0.2638 0.2508 0.4925; 0.2291 0.5110 0.7160; 0.2654 0.7211 0.9788; 0.2572 0.7252 0.4579; 0.5004 0.0225 0.9619; 0.5140 0.0097 0.4639; 0.4934 0.2355 0.2175; 0.4879 0.2512 0.7051; 0.5199 0.5054 0.9797; 0.4862 0.7377 0.2354; 0.4972 0.7268 0.7211; 0.7357 0.0117 0.2225; 0.7301 0.0132 0.7186; 0.7686 0.2342 0.9720; 0.7702 0.2456 0.4705; 0.7367 0.5118 0.2272; 0.7340 0.5135 0.7342; 0.7729 0.7473 0.9809; 0.7603 0.7293 0.4813", "O": "0.1255 0.1140 0.0985; 0.1262 0.1571 0.3564; 0.1224 0.1439 0.6052; 0.1270 0.1493 0.8514; 0.1233 0.3778 0.2087; 0.1881 0.4366 0.5130; 0.0474 0.4264 0.7520; 0.2044 0.4311 0.9483; 0.1195 0.6422 0.0878; 0.1143 0.6428 0.3380; 0.1124 0.6553 0.5924; 0.1299 0.6576 0.8391; 0.0525 0.9192 0.2692; 0.1993 0.9197 0.4689; 0.0910 0.9095 0.7369; 0.3686 0.1009 0.1043; 0.3699 0.1254 0.3481; 0.3741 0.0929 0.5988; 0.3749 0.1450 0.8518; 0.4427 0.3289 0.4843; 0.3042 0.3263 0.6961; 0.4240 0.3340 0.0334; 0.3886 0.6157 0.0892; 0.3682 0.5986 0.3369; 0.3540 0.6445 0.6093; 0.3782 0.6098 0.8461; 0.3005 0.8329 0.1759; 0.4317 0.8311 0.4387; 0.3400 0.8911 0.8932; 0.6230 0.1487 0.0986; 0.6274 0.1526 0.3496; 0.6256 0.1531 0.5964; 0.6179 0.1503 0.8499; 0.5557 0.4238 0.2247; 0.7004 0.4275 0.4555; 0.5504 0.4263 0.7703; 0.6970 0.4204 0.9886; 0.6256 0.6520 0.1002; 0.6286 0.6570 0.3478; 0.6256 0.6421 0.6046; 0.6270 0.6549 0.8556; 0.5503 0.9320 0.2377; 0.6877 0.9182 0.4888; 0.5402 0.9228 0.7214; 0.6587 0.9132 0.9759; 0.8658 0.1032 0.1000; 0.8752 0.0988 0.3506; 0.8748 0.0997 0.6012; 0.8679 0.1003 0.8461; 0.8271 0.3347 0.2329; 0.9497 0.3297 0.4880; 0.7996 0.3269 0.7259; 0.9500 0.3190 0.9773; 0.8772 0.5914 0.0983; 0.8755 0.6160 0.3477; 0.8696 0.5969 0.6043; 0.8744 0.6055 0.8521; 0.8041 0.8287 0.1969; 0.9337 0.8306 0.5134; 0.8041 0.8323 0.7485; 0.9561 0.8290 0.9877"}}, "notes_on_the_results": {"doubts": ["In LDA, the reversed state of the route across the cation planes relaxed to a structure nearer to the tetragonal phase. It ended 0.29 Å rms from the pure tetragonal phase, with 4 atoms over 0.7 Å from its sites, and 17% of the way to the antipolar phase.", "In LDA no saddle was found near the free path's top, so it has no value there."]}, "run_times": ["tighter r²SCAN+rVV10 relaxations of the phases in our DFT code, 11 runs (93 atoms): 70 to 203 s each on 8 vCPUs (AMD EPYC, Intel Xeon).", "one route's r²SCAN+rVV10 relaxations and elastic bands in our DFT code, with starts and steps from PET-MAD, 3 runs (93 atoms): 400 to 1,374 s each on 8 vCPUs (AMD EPYC, Intel Xeon).", "a search for paths with PET-MAD, and its r²SCAN+rVV10 saddles in our DFT code, 2 runs (93 atoms): 962 to 1,434 s each on 16 vCPUs (Intel Xeon).", "r²SCAN+rVV10 single points in our DFT code, with a search for lower electronic states and Bader charges (93 atoms): 815 s on 8 vCPUs (AMD EPYC).", "the phases, bands and saddle relaxed again in r²SCAN, in our DFT code, with steps from PET-MAD (93 atoms): 829 s on 8 vCPUs (Intel Xeon).", "tighter r²SCAN relaxations of the phases in our DFT code (93 atoms): 166 s on 8 vCPUs (AMD EPYC).", "r²SCAN single points in our DFT code, with a search for lower electronic states (93 atoms): 1,036 s on 8 vCPUs (Intel Xeon).", "the phases, bands and saddle relaxed again in PBEsol, in our DFT code, with steps from PET-MAD (93 atoms): 463 s on 8 vCPUs (Intel Xeon).", "tighter PBEsol relaxations of the phases in our DFT code (93 atoms): 248 s on 8 vCPUs (Intel Xeon).", "PBEsol single points in our DFT code, with a search for lower electronic states (93 atoms): 149 s on 8 vCPUs (Intel Xeon).", "the phases, bands and saddle relaxed again in LDA, in our DFT code, with steps from PET-MAD (93 atoms): 572 s on 8 vCPUs (Intel Xeon).", "tighter LDA relaxations of the phases in our DFT code (93 atoms): 235 s on 8 vCPUs (Intel Xeon).", "LDA single points in our DFT code, with a search for lower electronic states (93 atoms): 61 s on 8 vCPUs (AMD EPYC).", "HSE06 single points in our DFT code, with a search for lower electronic states (93 atoms): 1,151 s on 16 vCPUs (AMD EPYC).", "r²SCAN+rVV10 single points in our DFT code, with a search for lower electronic states and Berry phases (93 atoms): 538 s on 16 vCPUs (Intel Xeon).", "r²SCAN single points in our DFT code, with a search for lower electronic states and Berry phases (93 atoms): 1,148 s on 8 vCPUs (Intel Xeon).", "PBEsol single points in our DFT code, with a search for lower electronic states and Berry phases (93 atoms): 187 s on 8 vCPUs (AMD EPYC).", "r²SCAN+rVV10 single points in our DFT code, with a search for lower electronic states (93 atoms): 104 s on 16 vCPUs (AMD EPYC).", "HSE06 single points in our DFT code, with a search for lower electronic states (93 atoms): 13 s on one H100."]}